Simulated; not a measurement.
{"series": "Binding of SO₄²⁻, to give Sc(III) with n × sulfate, at a net charge of +3 − 2n", "what_changes": "the number of ligands, n", "about": "These values are gathered from the members' own records, and the series may have further members that aren't given here. A pair of members is compared in the methods that have both. The methods disagree on it if two put it in opposite orders, each by more than any stated margin, and it's otherwise too close to tell if one is within that margin. Signs are counted likewise. A percentage is null where the mean size is within the margin. Agreement between methods doesn't show that they're right.", "quantities": [{"quantity": "log₁₀ K of binding, with 12 outer waters", "methods_and_checks": ["Single points in def2-TZVPD and SMD water, with any CCSD(T) in a local approximation (DLPNO) and near its basis limit, on B3LYP-D4's structures and vibrations of the lowest forms that a learned potential proposed, at 25 °C. Any CCSD(T) has ωB97M-V's outer waters. All methods share their arrangements, which scatter by about 6 kJ/mol a solute, so small differences between members may be chance. Against 553 binding constants that were measured, or follow from measured constants, ωB97M-V's values with 12 outer waters were 2.5 powers of ten off on average (50% of their mean size), with a mean error of +1.8. The other methods' average misses were: PBE0-D3(BJ) 3.3, r²SCAN-D4 2.9, CCSD(T) 2.5 (on 131). Between like-charged cases that differ only in the ion or the ligand, the 2741 changes were off by 67% of their measured mean size, and 92% of the 1754 of a power of ten or more had the right sign. Within one oxidation state, the 2708 changes were off by 67% of their measured mean size, and 92% of the 1736 of a power of ten or more had the right sign. The check of ωB97M-V, whose marks were 2 powers of ten, 50% and 85%, was missed."], "members": [{"member": "n = 1", "note": "[Sc(H₂O)₇]³⁺ + SO₄²⁻ ⇌ [Sc(SO₄)(H₂O)₅]⁺ + 2 H₂O. Its record lists a doubt.", "ωB97M-V": 6.6, "PBE0-D3(BJ)": 9.3, "r²SCAN-D4": 7.5, "CCSD(T)": 8.7}, {"member": "n = 2", "note": "[Sc(SO₄)(H₂O)₅]⁺ + SO₄²⁻ ⇌ [Sc(SO₄)₂(H₂O)₄]⁻ + H₂O.", "ωB97M-V": 3.4, "PBE0-D3(BJ)": 3.8, "r²SCAN-D4": 3.8}], "agreement": {"margin": 0.5, "all methods": {"on_each_member's_sign": {"agree": 2, "disagree": 0}, "on_each_pair's_order": {"agree": 1, "disagree": 0}}, "PBE0-D3(BJ) against ωB97M-V": {"on_each_member's_sign": {"agree": 2, "disagree": 0}, "on_each_pair's_order": {"agree": 1, "disagree": 0}, "mean_difference": 1.55, "mean_absolute_difference_as_percent_of_the_mean_size": 31.0, "mean_absolute_difference_in_changes_between_members_as_percent_of_their_mean_size": 71.9}, "r²SCAN-D4 against ωB97M-V": {"on_each_member's_sign": {"agree": 2, "disagree": 0}, "on_each_pair's_order": {"agree": 1, "disagree": 0}, "mean_difference": 0.65, "mean_absolute_difference_as_percent_of_the_mean_size": 13.0, "mean_absolute_difference_in_changes_between_members_as_percent_of_their_mean_size": 15.6}}}, {"quantity": "log₁₀ K of binding, with no outer waters", "methods_and_checks": ["Single points in def2-TZVPD and SMD water, with any CCSD(T) in a local approximation (DLPNO) and near its basis limit, on B3LYP-D4's structures and vibrations of the lowest forms that a learned potential proposed, at 25 °C. Each species' form was chosen by ωB97M-V, allowing for outer waters, and so needn't be its lowest without them, or in another method. Against 553 binding constants that were measured, or follow from measured constants, ωB97M-V's values with no outer waters were 9.3 powers of ten off on average (185% of their mean size), with a mean error of +9.3. The other methods' average misses were: PBE0-D3(BJ) 10.0, r²SCAN-D4 10.1, LC-ωPBE-D3(BJ) 10.4, CCSD(T) 9.1 (on 188). Between like-charged cases that differ only in the ion or the ligand, the 2741 changes were off by 121% of their measured mean size, and 93% of the 1754 of a power of ten or more had the right sign. Within one oxidation state, the 2708 changes were off by 120% of their measured mean size, and 93% of the 1736 of a power of ten or more had the right sign. The check of ωB97M-V, whose marks were 2 powers of ten, 50% and 85%, was missed."], "members": [{"member": "n = 1", "note": "[Sc(H₂O)₇]³⁺ + SO₄²⁻ ⇌ [Sc(SO₄)(H₂O)₅]⁺ + 2 H₂O. Its record lists a doubt.", "ωB97M-V": 18.3, "PBE0-D3(BJ)": 19.2, "r²SCAN-D4": 19.7, "LC-ωPBE-D3(BJ)": 18.9, "CCSD(T)": 20.4}, {"member": "n = 2", "note": "[Sc(SO₄)(H₂O)₅]⁺ + SO₄²⁻ ⇌ [Sc(SO₄)₂(H₂O)₄]⁻ + H₂O.", "ωB97M-V": 11.5, "PBE0-D3(BJ)": 12.6, "r²SCAN-D4": 13.2, "LC-ωPBE-D3(BJ)": 11.5}], "agreement": {"margin": 0.5, "all methods": {"on_each_member's_sign": {"agree": 2, "disagree": 0}, "on_each_pair's_order": {"agree": 1, "disagree": 0}}, "PBE0-D3(BJ) against ωB97M-V": {"on_each_member's_sign": {"agree": 2, "disagree": 0}, "on_each_pair's_order": {"agree": 1, "disagree": 0}, "mean_difference": 1.0, "mean_absolute_difference_as_percent_of_the_mean_size": 6.7, "mean_absolute_difference_in_changes_between_members_as_percent_of_their_mean_size": 2.9}, "r²SCAN-D4 against ωB97M-V": {"on_each_member's_sign": {"agree": 2, "disagree": 0}, "on_each_pair's_order": {"agree": 1, "disagree": 0}, "mean_difference": 1.55, "mean_absolute_difference_as_percent_of_the_mean_size": 10.4, "mean_absolute_difference_in_changes_between_members_as_percent_of_their_mean_size": 4.4}, "LC-ωPBE-D3(BJ) against ωB97M-V": {"on_each_member's_sign": {"agree": 2, "disagree": 0}, "on_each_pair's_order": {"agree": 1, "disagree": 0}, "mean_difference": 0.3, "mean_absolute_difference_as_percent_of_the_mean_size": 2.0, "mean_absolute_difference_in_changes_between_members_as_percent_of_their_mean_size": 8.8}}}, {"quantity": "the product's shortest bond from the centre to that ligand, in Å", "methods_and_checks": ["B3LYP-D4 in C-PCM water, with no outer waters. Each species' form was chosen by ωB97M-V, allowing for outer waters, and so needn't be its lowest without them, or in another method."], "members": [{"member": "n = 1", "note": "In [Sc(SO₄)(H₂O)₅]⁺.", "B3LYP-D4": 2.145}, {"member": "n = 2", "note": "In [Sc(SO₄)₂(H₂O)₄]⁻.", "B3LYP-D4": 2.048}]}]}